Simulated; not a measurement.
{"formula": "ZnGa4As4S", "space_group": "R3m", "property": "Pockels effect", "method": {"name": "r²SCAN perturbation theory for χ⁽²⁾, the Raman tensors, the Born charges and the vibrations at Γ, in a clamped cell at 0 K and at low optical frequency", "program": "The DFT code, with our own scripts for combining those by Veithen, Gonze and Ghosez's formula", "known_error": "In our tests on three crystals whose gaps in r²SCAN are under 1.5 eV, CdSe's r was 0.9 times the measured one, GaAs's 1.4 times, and CuCl's had the wrong sign."}, "notes": ["r is in Voigt's notation, with x along a and z along c. Symmetry gives the entries that aren't listed, and all change sign in the inverted crystal.", "Each largest value is over all polarisations of the light and directions of the field. The field's sense, which isn't given, is the one that makes r positive, and its parts' signs follow that.", "A field E changes the refractive index n by −n³rE/2."], "structure": {"cell": {"a": 3.977, "c": 48.6}, "sites": [["Zn", "3a", 0, 0, 0], ["Ga", "3a", 0, 0, 0.1994], ["Ga", "3a", 0, 0, 0.3978], ["Ga", "3a", 0, 0, 0.6003], ["Ga", "3a", 0, 0, 0.7985], ["As", "3a", 0, 0, 0.1486], ["As", "3a", 0, 0, 0.5496], ["As", "3a", 0, 0, 0.7477], ["As", "3a", 0, 0, 0.9505], ["S", "3a", 0, 0, 0.3501]], "relaxed_in": "r²SCAN", "starting_structure": "a calculated one, made by putting other elements into a structure from the Materials Project or the Crystallography Open Database and relaxing it with the learned potential PET-OMat"}, "values": {"largest_r_pm_per_V": 2.76, "largest_n3r_pm_per_V": 90.1, "largest_n3r_over_the_permittivity_along_the_field_pm_per_V": 7.09, "of_the_largest_r": {"light_polarised": "at θ = 71° from z and φ = −30° from x", "field": "at θ = 72° from z and φ = −30° from x", "electrons_part_pm_per_V": 3.46, "ions_part_pm_per_V": -0.7, "clamped_permittivity_along_the_field": 12.7, "vibrations_that_give_most": [{"frequency_cm-1": 273, "part_pm_per_V": -0.66, "kinetic_energy": "51% on Ga and 48% on As"}, {"frequency_cm-1": 218, "part_pm_per_V": 0.23, "kinetic_energy": "75% on S and 23% on Zn"}]}, "r_pm_per_V": {"r33": 2.59, "r22": -2.0, "r51": -1.33, "r13": -1.31}, "electrons_parts_pm_per_V": {"r33": 3.89, "r22": -2.63, "r51": -1.6, "r13": -1.51}, "ions_parts_pm_per_V": {"r33": -1.29, "r22": 0.63, "r51": 0.27, "r13": 0.2}, "refractive_indices_for_light_polarised": {"across c": 3.206, "along c": 3.111}}, "ground_state": {"method": "r²SCAN", "program": "dft", "energy_above_hull_meV_per_atom": 22, "magnetic_order": "none"}, "notes_on_the_results": {"notes": ["The electrons' response keeps r²SCAN's own gap, which is about 1.0 eV on its k-mesh, though a mesh can miss the band edges. The cell is clamped, as above its acoustic resonances, so the part that a piezoelectric strain adds is left out.", "The product n³r is largest for about the same light and field as r.", "The ratio of n³r to the clamped permittivity along the field is largest for about the same light and field as r.", "The remaining notes are on the crystal's structure and ground state.", "At its size, the gap in r²SCAN is typically 20 to 40% too narrow, by our tests, and can be under half the real one."]}, "run_times": {"this_property": ["r²SCAN DFPT Raman tensors and χ⁽²⁾ with their ground state (10 atoms, 49 k-points, 1,323-point k-mesh for the density and further k-points of its own for the field's response): 16 min on 16 vCPUs (AMD EPYC).", "r²SCAN DFPT Γ-point phonons, permittivity and Born charges with their ground state (10 atoms, 121 k-points, 484-point k-mesh for the density and further k-points of its own for the field's response): 3.0 min on 16 vCPUs (AMD EPYC).", "Together these used 5.1 vCPU-hours."]}}